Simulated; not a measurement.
{"formula": "CeVAsO", "space_group": "P4/nmm", "property": "magnetic ground state among collinear orders", "method": {"name": "r²SCAN", "program": "dft", "known_error": "On compounds of Ce, Yb and the actinides in our tests, it told rightly whether a magnet has a net moment or is an antiferromagnet in 29 of 41, and gave moments to 30 of 43 that have no magnetic order. Its competing phases and elements may have used any of our builds. Put on one zero, their energies agreed within 0.13 meV per atom in nine of ten, but about one magnetic run in fifty ended in another state."}, "notes": ["The moments are spins alone, and a site's is that within a sphere whose radius is about 0.4 of its atom's shortest bond.", "Moments that are too large can reverse the polarisation's sign, as they do in iron.", "r²SCAN leaves the 4f electron of trivalent Ce at the Fermi level, which can make an insulator a metal. A partly filled 4f shell has several states in r²SCAN, and a calculation can end in one that is up to 0.1 eV per atom above the lowest.", "In our tests r²SCAN made most magnetic metals' net moments too large, a few by over half. A weak moment can be several times too large, and even a large one may not be real.", "The moment on Ce is the spin alone, without the orbital moment, which opposes the spin and is usually larger."], "caution": "Some of these results are doubtful; see the notes after them.", "values": {"magnetic_order": "ferrimagnetic", "kind_of_order_is_decided_in_this_method": true, "net_moment_μB_per_formula_unit": 0.03, "magnetisation_T": 0.006, "site_moments_μB": {"Ce": [0.61, -0.61], "V": [0.92, -0.8, -0.94]}, "spin_polarisation_at_fermi_level_percent": -11, "list_of_orders": [{"order": "the ground state's order (spins opposed in half of the V–V pairs at 2.72 Å, all at 3.85 Å, 1/4 of the Ce–Ce pairs at 3.74 Å and 1/4 at 7.06 Å)", "energy_meV_per_magnetic_atom": -8.5}, {"order": "parallel spins (0.1 μB on V)", "energy_meV_per_magnetic_atom": 0}, {"order": "spins opposed in none of the Ce–Ce pairs at 3.74 Å and all at 7.06 Å (no moment on V)", "energy_meV_per_magnetic_atom": 0.4}]}, "structure": {"origin_choice": 2, "cell": {"a": 3.879, "c": 9.093}, "sites": [["Ce", "2c", 0.25, 0.25, 0.3598], ["V", "2a", 0.75, 0.25, 0], ["As", "2c", 0.25, 0.25, 0.8221], ["O", "2b", 0.75, 0.25, 0.5]], "relaxed_in": "r²SCAN", "starting_structure": "a calculated one from the Open Quantum Materials Database"}, "ground_state": {"method": "r²SCAN", "program": "dft", "energy_above_hull_meV_per_atom": 0}, "notes_on_the_results": {"notes": ["By their coarse meshes of k-points, the list's energies can be several meV off.", "The polarisation is averaged over about 0.1 eV, and is negative since it favours the minority spin.", "V spins are opposed in half of the V–V pairs at 2.74 Å and in all at 3.88 Å. Ce spins are opposed in 1/4 of the Ce–Ce pairs at 3.74 Å and in half at 3.88 Å.", "This is the lowest state found from 14 collinear starts. The list's distances and energies, per Ce or V atom, are from rougher runs with fewer k-points, on the structure relaxed from parallel spins. With the two compared states relaxed and with the full k-points, this state lies 10.3 meV per Ce or V atom below parallel spins. The list leaves out further states, from +1.6 up.", "In its magnetic order, a distortion strains the crystal by up to 0.3%, which is averaged out in the structure that is given."]}}